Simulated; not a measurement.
{"formula": "Sr2MnZn3Ge4", "space_group": "P-4m2", "property": "orbital make-up of the electronic states", "method": {"name": "r²SCAN, with Löwdin's projections of the states", "program": "our DFT code", "known_error": "In our tests on 61 crystals, our DFT code and VASP agreed within 0.05 eV on a centre and 1 point on a share nine times in ten, but another choice of orbitals often changes a share by 10 to 60% of itself, and typically moves a centre by 0.1 eV, or by 0.3 for an early metal's d and 0.7 for a metal's p."}, "notes": ["Our DFT code projects the states on free atoms' orbitals, made orthogonal by Löwdin's method, and our own script averages over energy, so counts and shares are approximate.", "A shell's centre is the mean energy of the middle 80% of its filled states, over all its element's atoms, and its marks are the means around their 10% and 90% points. Its count includes its share of the bonds, so a formally empty shell has one too.", "In our tests against measurement (in arXiv:1505.05245 and arXiv:2007.11150), r²SCAN put the d states of Zn and Cd 1.6 to 3.2 eV too high.", "Energies are from the Fermi level, and states are counted down to −12 eV, or −17 for Zn 3d, Ge 4s and Ge 4p. A shell may have gaps between its marks, so its centre is a mean and needn't be a level. Weight in a distant band can pull a mark far out, and the centre too.", "Densities of states are of both spins, and are converged to about 5%, except beside narrow peaks and in dips. Those at the Fermi level are averaged over about 0.1 eV, so beside a steep edge they take in its tail.", "The rest of the states lies in shells that aren't named, such as most elements' outer s, or in no orbital, as between the atoms. Most metals' empty p shells aren't projected on, so their neighbours' counts and shares take in part of that weight.", "The empty d shell of Sr is projected on for the shares, and not for the counts.", "The d shell of Sr is wide enough to take in part of the neighbours' states, so its weight at the Fermi level can be too high.", "The remaining notes are on the crystal's structure and ground state.", "r²SCAN can give a metal moments that are too large, or that the real one lacks, and can choose the wrong order."], "structure": {"cell": {"a": 4.373, "c": 10.657}, "sites": [["Sr", "2g", 0, 0.5, 0.2557], ["Mn", "1a", 0, 0, 0], ["Zn", "1b", 0.5, 0.5, 0], ["Zn", "2g", 0, 0.5, 0.6311], ["Ge", "1c", 0.5, 0.5, 0.5], ["Ge", "1d", 0, 0, 0.5], ["Ge", "2g", 0, 0.5, 0.8666]], "relaxed_in": "r²SCAN", "starting_structure": "a calculated one from the Alexandria database"}, "values": {"filled_shells": {"Mn 3d": {"electrons_per_atom": 5.5, "centre_eV": -3.57, "lower_mark_eV": -4.5, "upper_mark_eV": -1.7}, "Zn 3d": {"electrons_per_atom": 10.0, "centre_eV": -7.8, "lower_mark_eV": -8.1, "upper_mark_eV": -7.4}, "Ge 4s": {"electrons_per_atom": 1.7, "centre_eV": -8.63, "lower_mark_eV": -10.7, "upper_mark_eV": -3.6}, "Ge 4p": {"electrons_per_atom": 3.8, "centre_eV": -2.87, "lower_mark_eV": -6.5, "upper_mark_eV": -0.9}}, "states_at_the_fermi_level_per_eV_per_atom": 0.15, "mean_states_per_eV_per_atom_in_ranges_from_the_fermi_level": {"−1.5 to 0 eV": 0.31, "−0.3 to 0 eV": 0.16, "0 to 0.3 eV": 0.22, "0 to 1.5 eV": 0.35}, "shares_at_the_fermi_level_percent": {"Ge 4p": 57, "Sr 4d": 15, "Ge 4s": 9, "Mn 3d": 7, "Zn 3d": 2, "the rest": 11}, "states_at_the_fermi_level_per_eV_per_atom_of_its_element": {"Sr 4d": 0.11, "Mn 3d": 0.11, "Zn 3d": 0.008, "Ge 4s": 0.033, "Ge 4p": 0.22}}, "ground_state": {"method": "r²SCAN", "program": "our DFT code", "energy_above_hull_meV_per_atom": 9, "magnetic_order": "antiferromagnetic"}, "notes_on_the_results": {"notes": ["Within 1.5 eV of the Fermi level the density of states, per eV and atom and averaged over about 0.1 eV, is highest (0.67) at +1.45 eV. Within 1.5 eV of the Fermi level it is lowest (0.15) at −0.05 eV."]}, "run_times": {"this_property": ["Our DFT code, r²SCAN single point with density of states, 2 runs (20 atoms, 192 k-points, 900-point k-mesh for the density of states, spin-polarised): 2.0 to 2.1 min each on 16 vCPUs (AMD EPYC).", "Of these, the runs added for the analysis of the shells (methods run: r²SCAN) used 34 vCPU-minutes.", "Of these, the runs added for the analysis of the Fermi level (methods run: r²SCAN) used 32 vCPU-minutes.", "A calculation may also rest on runs that weren't added for it."]}}